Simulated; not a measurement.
{"formula": "C4H4Br2O4", "space_group": "P2_1/c", "property": "electric field gradients and quadrupole couplings", "method": {"name": "r²SCAN+rVV10", "program": "dft", "known_error": "In our tests on 74 crystals, 83 quadrupole couplings of various elements lay typically 10% from the measured ones, and within 25% four times in five, though small ones can be far off."}, "notes": ["The gradients are for atoms at rest. Vzz is the tensor's principal value of largest size. A coupling is the size of eQVzz/h, for the isotope's tabulated quadrupole moment Q (Stone, IAEA, INDC(NDS)-0833, 2021). A site's number counts its element's sites in the structure's order.", "Our tests had no ²H. Where water or a CH₃, NH₃ or NH₄ group turns, a measured coupling is an average, and can be far smaller.", "The remaining notes are on the crystal's structure and ground state.", "In a crystal of molecules, the gap in r²SCAN+rVV10 was typically 35 to 45% narrower than by G₀W₀ in our tests."], "structure": {"cell": {"a": 12.589, "b": 5.967, "c": 10.054, "beta": 112.01}, "sites": [["C", "4e", 0.1407, 0.1344, 0.3138], ["C", "4e", 0.1473, 0.6308, 0.5792], ["C", "4e", 0.252, 0.0256, 0.323], ["C", "4e", 0.2543, 0.5108, 0.6755], ["H", "4e", 0.0429, 0.168, 0.4186], ["H", "4e", 0.0559, 0.6811, 0.3818], ["H", "4e", 0.2652, 0.1444, 0.1252], ["H", "4e", 0.2661, 0.6281, 0.8855], ["O", "4e", 0.0806, 0.2396, 0.2078], ["O", "4e", 0.0868, 0.734, 0.6287], ["O", "4e", 0.1182, 0.0997, 0.429], ["O", "4e", 0.129, 0.607, 0.4431], ["Br", "4e", 0.3747, 0.2298, 0.4343], ["Br", "4e", 0.3841, 0.701, 0.6858]], "relaxed_in": "r²SCAN+rVV10", "starting_structure": "a measured one from the Crystallography Open Database"}, "values": {"sites": {"C1": {"Vzz_1e21_V_per_m2": 3.73, "asymmetry": 0.66}, "C2": {"Vzz_1e21_V_per_m2": 3.66, "asymmetry": 0.7}, "C3": {"Vzz_1e21_V_per_m2": 3.68, "asymmetry": 0.51}, "C4": {"Vzz_1e21_V_per_m2": 3.66, "asymmetry": 0.53}, "H1": {"Vzz_1e21_V_per_m2": 2.69, "asymmetry": 0.11, "isotope": "2H", "quadrupole_coupling_size_MHz": 0.186, "highest_NQR_line_MHz": 0.145}, "H2": {"Vzz_1e21_V_per_m2": 2.79, "asymmetry": 0.11, "isotope": "2H", "quadrupole_coupling_size_MHz": 0.193, "highest_NQR_line_MHz": 0.15}, "H3": {"Vzz_1e21_V_per_m2": 2.64, "asymmetry": 0.01, "isotope": "2H", "quadrupole_coupling_size_MHz": 0.182, "highest_NQR_line_MHz": 0.137}, "H4": {"Vzz_1e21_V_per_m2": 2.64, "asymmetry": 0.01, "isotope": "2H", "quadrupole_coupling_size_MHz": 0.183, "highest_NQR_line_MHz": 0.138}, "O1": {"Vzz_1e21_V_per_m2": -14.0, "asymmetry": 0.26, "isotope": "17O", "quadrupole_coupling_size_MHz": 8.67, "highest_NQR_line_MHz": 2.57}, "O2": {"Vzz_1e21_V_per_m2": -13.7, "asymmetry": 0.28, "isotope": "17O", "quadrupole_coupling_size_MHz": 8.47, "highest_NQR_line_MHz": 2.5}, "O3": {"Vzz_1e21_V_per_m2": 12.7, "asymmetry": 0.16, "isotope": "17O", "quadrupole_coupling_size_MHz": 7.85, "highest_NQR_line_MHz": 2.34}, "O4": {"Vzz_1e21_V_per_m2": 12.9, "asymmetry": 0.21, "isotope": "17O", "quadrupole_coupling_size_MHz": 7.96, "highest_NQR_line_MHz": 2.37}, "Br1": {"Vzz_1e21_V_per_m2": 82.2, "asymmetry": 0.05, "Vzz_axis": "towards a neighbouring C", "isotope": "79Br", "quadrupole_coupling_size_MHz": 614, "highest_NQR_line_MHz": 307}, "Br2": {"Vzz_1e21_V_per_m2": 82.1, "asymmetry": 0.03, "Vzz_axis": "towards a neighbouring C", "isotope": "79Br", "quadrupole_coupling_size_MHz": 613, "highest_NQR_line_MHz": 306}}}, "ground_state": {"method": "r²SCAN+rVV10", "program": "dft", "energy_above_hull_meV_per_atom": 145, "magnetic_order": "none"}, "notes_on_the_results": {"notes": ["By Löwdin's projections, Br1's p orbital along the axis of Vzz holds 1.17 electrons, and the two across it 1.96 each on average; Br2's p orbital along the axis of Vzz holds 1.16 electrons, and the two across it 1.96 each on average. These counts move charge from anions to cations, so they compare only between sites with like neighbours, and to about 0.03 electron. In our tests such counts followed large changes of a gradient, but not always those of about 10%.", "The remaining notes are on the crystal's structure and ground state.", "Its volume ends 6% smaller than in the measured structure from which it began. The calculation leaves out thermal and zero-point expansion.", "Another structure of this formula, a measured one (COD 2207889) in space group C2/c, lies 12 meV per atom below the crystal."]}, "run_times": {"this_property": ["r²SCAN+rVV10 single point with electric field gradients (56 atoms, 60 k-points): 22 s on 16 vCPUs (Intel Xeon).", "r²SCAN+rVV10 single point (56 atoms, 60 k-points): 36 s on 16 vCPUs (Intel Xeon).", "Together these used 15 vCPU-minutes."]}}